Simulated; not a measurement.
{"formula": "RbBO2", "space_group": "R-3c", "property": "an error bar on a formation energy", "method": {"name": "BEEF-vdW's ensemble, starting from the crystal as relaxed in r²SCAN", "program": "VASP 6.6.1", "settings": {"compare": "elements"}, "run_in": "BEEF-vdW", "as_run": ["Energies in BEEF-vdW, by VASP. Each spread is one standard deviation over its ensemble of functionals, with the structures and densities held.", "The crystal was relaxed again in BEEF-vdW, and its volume grew by 8.0%."], "by_quantity": ["formation energy: BEEF-vdW, with its ensemble's spread"], "in_general": "The crystal, its elements and competing phases are relaxed in BEEF-vdW, which has an ensemble of variants (Wellendorff et al., 2012). All variants are GGAs with the same dispersion, so their spread misses shared errors. Of our 124 nonmagnetic compounds, 65% had a measured enthalpy within one spread. BEEF-vdW's formation enthalpies averaged 0.18 eV per atom too shallow for insulators, 0.12 for carbides, nitrides and borides, and about right for intermetallics. VASP gives the energies, their parts, forces and stresses, and ASE makes the ensemble's members from the parts. Our own scripts step the structures to their minima, take differences between phases, and work out the members' spread and shares."}, "notes": ["Energies in BEEF-vdW, by VASP. Each spread is one standard deviation over its ensemble of functionals, with the structures and densities held.", "It wasn't set against any competing phase."], "structure": {"cell": {"a": 13.178, "c": 7.719}, "sites": [["Rb", "18e", 0.4388, 0, 0.25], ["B", "18e", 0.1097, 0, 0.25], ["O", "18e", 0.2096, 0, 0.25], ["O", "18e", 0.8952, 0, 0.25]], "relaxed_in": "r²SCAN", "starting_structure": "a measured one from the Crystallography Open Database"}, "values": {"formation_energy_in_BEEF-vdW_in_eV_per_atom": -2.302, "spread_of_the_formation_energy_over_BEEF-vdW's_ensemble_in_eV_per_atom": 0.217}, "notes_on_the_results": {"notes": ["The crystal was relaxed again in BEEF-vdW, and its volume grew by 8.0%.", "Formation energy: −2.302 eV per atom, with a spread of 0.217, from bcc Rb (space group Im-3m), α-rhombohedral B (space group R-3m) and O₂ molecules."], "on_the_method": {"uncertainty_of_the_calculation": {"formation energy": "0.22 eV per atom"}}}, "run_times": {"this_calculation": ["VASP, BEEF-vdW single point, 2 runs (24 atoms): 54 s (3×3×3 k-mesh, light settings) and 1.9 min (4×4×4 k-mesh) on 32 vCPUs.", "The learned potential PET-OMat, finite-difference Hessian to precondition DFT's relaxation (24 atoms): 8 s on 4 vCPUs (Intel Xeon).", "VASP, BEEF-vdW relaxation (24 atoms, 3×3×3 k-mesh, 6 steps): 3.9 min on 32 vCPUs (AMD EPYC).", "VASP, BEEF-vdW single point with its error ensemble (24 atoms, 4×4×4 k-mesh): 2.1 min on 32 vCPUs (AMD EPYC).", "VASP, BEEF-vdW single point with its error ensemble, 3 runs: from 27 s (1 atom, 11×11×11 k-mesh) to 4.4 min (2 atoms, 1 k-point, spin-polarised) on 16 vCPUs (AMD EPYC), summing to 5.5 min.", "Together these used 6.1 vCPU-hours."]}}